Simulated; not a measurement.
{"formula": "CoNi2Rh", "space_group": "I4/mmm", "property": "magnetocrystalline anisotropy and orbital moments", "method": {"name": "r²SCAN with spin–orbit coupling, in the projected form, by second variation, summed by tetrahedra", "program": "dft", "known_error": "On 20 ferromagnetic metals in our tests, given their measured structures and orders, it had the measured easy direction for 16 and the anisotropy constant within a factor of two for 10, but another order can reverse its sign. r²SCAN has no unique form for spins that can tilt. On 60 random magnets with small cells, in the DFT code but with smearing, older PAW data and coarser k-meshes, the spin–orbit part in its multicollinear form, which we trust less, differed from the projected form's by a median of 21%, and had the other sign for 6. In the projected form, second variation came within 10% of self-consistent runs for 56 of the 58 of those that had both."}, "notes": ["The anisotropy field is 2K/M, the magnetic hardness is √(K/μ₀M²), and the bound on the energy product is for a coercivity as large as that field.", "The anisotropy is for 0 K, and includes the dipolar energy. We haven't tested the orbital moments against measurements.", "The remaining notes are on the crystal's structure and ground state.", "r²SCAN puts the magnetic metals Cr, Fe and Co too low in energy beside many of their compounds, so one that has been made can seem unstable, most of all where that element is among its competing phases.", "r²SCAN can give a metal moments that are too large, or that the real one lacks, and can choose the wrong order."], "caution": "The crystal's structure or ground state is in some doubt; see the notes after the results.", "values": {"anisotropy_constant_MJ_per_m3": 1.79, "anisotropy_energy_meV_per_magnetic_atom": 0.17, "easy_axis": "c", "direction_is_clear_of_the_k_point_error": true, "anisotropy_field_T": 3.9, "magnetic_hardness_parameter": 1.29, "bound_on_the_energy_product_kJ_per_m3": 267, "spin_magnetisation_T": 1.16, "orbital_moments_μB": {"spins along c": {"Co": 0.099, "Ni": 0.059, "Rh": 0.072}, "spins along a": {"Co": 0.08, "Ni": 0.048, "Rh": 0.069}}}, "structure": {"cell": {"a": 3.558, "c": 7.344}, "sites": [["Co", "2a", 0, 0, 0], ["Ni", "4d", 0, 0.5, 0.25], ["Rh", "2b", 0, 0, 0.5]], "relaxed_in": "r²SCAN", "starting_structure": "a calculated one from the Alexandria database"}, "ground_state": {"method": "r²SCAN", "program": "dft", "energy_above_hull_meV_per_atom": 10, "magnetic_order": "ferromagnetic"}, "notes_on_the_results": {"notes": ["Spin–orbit coupling is added to the collinear state by second variation. In r²SCAN the spin moments within atomic spheres are Co 2.15, Ni 0.90, Rh 0.97 μB. The magnetic atoms are taken to be those of Co and Ni.", "The easy axis is c. Spins at right angles to it, along a, cost 0.173 meV per magnetic atom more, so K = 1.79 MJ/m³, to within about 0.08 from the k-points and how they are summed.", "In meV per magnetic atom, the energy along a less that along c is made of +0.185 from spin–orbit coupling in second variation with smearing, −0.010 from removing the smearing and −0.001 from the dipolar fields between the atoms (without a sample's shape). Half the change in each element's spin–orbit energy is Co +0.118, Ni −0.032, Rh +0.098. That splits what two elements cause together equally between them, and would add up to the first part if second order were exact.", "Orbital moments are means over a site's atoms, projected on orthogonalised (Löwdin) atomic orbitals, in second variation, and positive where parallel to the atom's spin.", "The dipolar part is summed over the spin density of the run without spin–orbit coupling. It leaves out each atom's field on itself, taking an atom to be all the points that lie nearest to it. With touching spheres as the atoms, it would be −0.002 meV per magnetic atom, in place of −0.001.", "In its projected form, r²SCAN sees the spin density only along the direction that is being tested, so a tilt of the spins away from that direction has no exchange field.", "The finest k-mesh has 6,912 points. The directions' energies are summed on it by tetrahedra, which have no smearing but converge more slowly with the k-mesh. The density, the spin and orbital moments and the elements' shares have a Gaussian smearing of 0.1 eV. The PAW data and the cutoff, of 561 eV, are the defaults of the DFT code.", "The remaining notes are on the crystal's structure and ground state.", "The ground state leaves out spin–orbit coupling, which is strong on Rh, and can change or remove the moments, and with them the order and any gap."]}, "run_times": {"this_property": ["r²SCAN single point (4 atoms, 864 k-points, spin-polarised): 15 s on 4 vCPUs (Intel Xeon).", "NumPy and SciPy, dipolar sum over the spin density: 2 s on 4 vCPUs (Intel Xeon).", "r²SCAN single point with force-theorem magnetic anisotropy, continued from the converged state (4 atoms, 864 k-points, 6,912-point k-mesh for the non-self-consistent bands, spin-polarised): 1.7 min on 4 vCPUs (Intel Xeon).", "Together these used 7.8 vCPU-minutes."]}}